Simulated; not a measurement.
{"material": "Pd(111) on Pt₂Si(112) (ThH₂ structure)", "family": "metal films on silicides and a germanide", "design": {"metal": "Pd(111)", "substrate": "Pt2Si(112)"}, "interface": "Pd(111) on Pt₂Si(112) (ThH₂ structure)", "metal_structure": "fcc", "model": "A clean film on a clean face, at 0 K. It is strained to a common cell with at least six of its atoms to a layer, and never to a smaller one or a multiple of that, even where the two lattices match, so it usually meets the face at many different sites. The work of adhesion is the work to part them, or twice the metal's surface energy if that is less. The contact angle follows from it by the Young–Dupré equation.", "method": "r²SCAN+rVV10 with PAW at 450 eV, in the DFT code. The learned potential PET-MAD searched for the face's reconstruction and the film's placing, and DFT relaxed the lowest that it found, with the ceramic's lower half held and the film's outer layers rigid. There is no dipole correction. Each material's crystal and surface energy, and an insulator's band edges, were calculated once beforehand, and aren't among this design's timed runs.", "check_against_measurements": {"summary": "No measurement of wetting was found for these crystals, so the values are unchecked. On insulating oxides and halides, the same method's changes were 0.73 J/m² off, against 0.84 for predicting none.", "properties": {}}, "known_limit": "The work to part is the strained film's, while the metal's surface energy is the unstrained one. The contact angle, the cap on the work of adhesion and any interface energy therefore mix the two, and may be biased where the strain changes the film's area by over 5%, as it does in this cell. The size of that bias wasn't calculated.", "caution": "Some of these results are doubtful; see the notes after them.", "work_of_adhesion_J_per_m2": 3.37, "work_to_part_J_per_m2": 3.37, "work_to_part_before_sides_relax_J_per_m2": 3.72, "work_to_part_by_PET_MAD_J_per_m2": 2.9, "given_back_as_sides_relax_J_per_m2": {"film": 0.28, "ceramic": 0.07}, "contact_angle_degrees": 38, "metal_surface_energy_J_per_m2": 1.89, "ceramic_surface_energy_mean_of_both_faces_J_per_m2": 1.81, "first_layer_above_highest_ceramic_atom_angstrom": 1.99, "first_layer_to_nearest_ceramic_atom": {"Pd–Si": {"least_angstrom": 2.31, "mean_angstrom": 2.86, "film_atoms": 11, "film_atoms_near_the_least": 6, "near_means_within_angstrom": 0.35}, "Pd–Pt": {"least_angstrom": 2.61, "mean_angstrom": 2.71, "film_atoms": 11, "film_atoms_near_the_least": 11, "near_means_within_angstrom": 0.35}}, "in_the_top_angstrom_of_a_cell_of_the_bare_face": "1 Si and 2 Pt", "area_angstrom2": 67.9, "film_principal_strains": [-0.004, -0.0551], "angle_as_laid_between_film_shortest_in_plane_bond_and_face_shortest_repeat_degrees": 11.1, "k_mesh": [4, 3, 1], "crystals": ["Pt₂Si is indexed in I4/mmm, with a = 3.935 Å, c = 5.933 Å, as DFT relaxed it. It started from the Crystallography Open Database's entry 1539010, which PET-MAD relaxed first."], "structure_relaxed_by_PET_MAD": {"cell_angstrom": [[-5.564, 4.067, 0.0], [-5.564, -8.134, 0.0], [0.0, 0.0, 28.364]], "elements": ["Si", "Si", "Si", "Pt", "Pt", "Pt", "Pt", "Pt", "Pt", "Si", "Si", "Si", "Pt", "Pt", "Pt", "Pt", "Pt", "Pt", "Si", "Si", "Si", "Pt", "Pt", "Pt", "Pt", "Pt", "Pt", "Pt", "Pt", "Pt", "Pt", "Pt", "Pt", "Si", "Si", "Si", "Pt", "Pt", "Pt", "Pt", "Pt", "Pt", "Si", "Si", "Si", "Pd", "Pd", "Pd", "Pd", "Pd", "Pd", "Pd", "Pd", "Pd", "Pd", "Pd", "Pd", "Pd", "Pd", "Pd", "Pd", "Pd", "Pd", "Pd", "Pd", "Pd", "Pd", "Pd", "Pd", "Pd", "Pd", "Pd", "Pd", "Pd", "Pd", "Pd", "Pd", "Pd", "Pd", "Pd", "Pd", "Pd", "Pd", "Pd", "Pd", "Pd", "Pd", "Pd", "Pd"], "positions_angstrom": [[-8.349, -1.645, 5.5], [-8.349, -5.712, 5.5], [-2.785, -1.645, 5.5], [-9.694, -3.678, 5.642], [-4.129, 0.389, 5.642], [-4.129, -3.678, 5.642], [-7.008, -3.678, 5.645], [-1.443, 0.389, 5.645], [-7.008, 0.389, 5.645], [-5.566, -3.677, 7.542], [-5.566, -7.744, 7.542], [-5.566, 0.39, 7.542], [-6.951, -1.644, 7.583], [-6.951, -5.711, 7.583], [-1.387, -1.644, 7.583], [-4.179, -5.71, 7.583], [-4.179, 2.424, 7.583], [-4.179, -1.644, 7.583], [-8.346, -1.643, 9.574], [-8.346, -5.71, 9.574], [-2.782, -1.643, 9.574], [-9.738, -3.676, 9.574], [-4.173, 0.391, 9.574], [-4.173, -3.676, 9.574], [-6.955, -3.676, 9.574], [-1.391, 0.391, 9.574], [-6.955, 0.391, 9.574], [-6.961, -1.655, 11.564], [-6.976, -5.679, 11.603], [-1.387, -1.652, 11.574], [-4.176, -5.708, 11.58], [-4.161, 2.423, 11.61], [-4.155, -1.642, 11.602], [-5.568, -3.67, 11.621], [-5.574, -7.734, 11.604], [-5.539, 0.387, 11.618], [-9.773, -3.678, 13.562], [-4.184, 0.371, 13.592], [-4.181, -3.654, 13.569], [-6.966, -3.61, 13.568], [-1.438, 0.434, 13.509], [-6.961, 0.289, 13.525], [-8.426, -1.644, 13.757], [-8.309, -5.655, 13.885], [-2.716, -1.69, 13.718], [-8.057, 0.494, 15.978], [-11.103, 3.834, 15.957], [-8.532, 3.06, 15.916], [-10.087, -1.443, 15.57], [-7.532, -2.139, 15.891], [-10.598, 1.215, 15.971], [-12.061, -3.283, 16.088], [-9.57, -4.01, 16.151], [-12.612, -0.722, 15.94], [-11.533, -5.744, 14.926], [-14.668, -2.488, 15.957], [-9.117, 1.597, 18.298], [-6.587, 0.87, 18.266], [-9.625, 4.179, 18.291], [-11.128, -0.259, 18.252], [-8.619, -0.996, 18.233], [-11.646, 2.344, 18.285], [-13.177, -2.094, 18.306], [-10.626, -2.82, 18.327], [-13.644, 0.499, 18.332], [-12.66, -4.7, 18.294], [-10.157, -5.444, 18.318], [-10.173, 2.758, 20.618], [-7.644, 2.019, 20.618], [-5.114, 1.279, 20.618], [-12.196, 0.91, 20.618], [-9.667, 0.17, 20.618], [-7.138, -0.569, 20.618], [-14.22, -0.939, 20.618], [-11.69, -1.678, 20.618], [-9.161, -2.418, 20.618], [-13.714, -3.527, 20.618], [-11.184, -4.266, 20.618], [-8.149, 0.54, 22.864], [-11.184, 3.868, 22.864], [-8.655, 3.128, 22.864], [-10.173, -1.309, 22.864], [-7.644, -2.048, 22.864], [-10.679, 1.279, 22.864], [-12.196, -3.157, 22.864], [-9.667, -3.897, 22.864], [-12.702, -0.569, 22.864], [-11.69, -5.745, 22.864], [-14.725, -2.418, 22.864]]}, "structure_relaxed_by_DFT": {"cell_angstrom": [[-5.564, 4.067, 0.0], [-5.564, -8.134, 0.0], [0.0, 0.0, 28.364]], "elements": ["Si", "Si", "Si", "Pt", "Pt", "Pt", "Pt", "Pt", "Pt", "Si", "Si", "Si", "Pt", "Pt", "Pt", "Pt", "Pt", "Pt", "Si", "Si", "Si", "Pt", "Pt", "Pt", "Pt", "Pt", "Pt", "Pt", "Pt", "Pt", "Pt", "Pt", "Pt", "Si", "Si", "Si", "Pt", "Pt", "Pt", "Pt", "Pt", "Pt", "Si", "Si", "Si", "Pd", "Pd", "Pd", "Pd", "Pd", "Pd", "Pd", "Pd", "Pd", "Pd", "Pd", "Pd", "Pd", "Pd", "Pd", "Pd", "Pd", "Pd", "Pd", "Pd", "Pd", "Pd", "Pd", "Pd", "Pd", "Pd", "Pd", "Pd", "Pd", "Pd", "Pd", "Pd", "Pd", "Pd", "Pd", "Pd", "Pd", "Pd", "Pd", "Pd", "Pd", "Pd", "Pd", "Pd"], "positions_angstrom": [[-8.349, -1.645, 5.5], [-8.349, -5.712, 5.5], [-2.785, -1.645, 5.5], [-9.694, -3.678, 5.642], [-4.129, 0.389, 5.642], [-4.129, -3.678, 5.642], [-7.008, -3.678, 5.645], [-1.443, 0.389, 5.645], [-7.008, 0.389, 5.645], [-5.566, -3.677, 7.542], [-5.566, -7.744, 7.542], [-5.566, 0.39, 7.542], [-6.951, -1.644, 7.583], [-6.951, -5.711, 7.583], [-1.387, -1.644, 7.583], [-4.179, -5.71, 7.583], [-4.179, 2.424, 7.583], [-4.179, -1.644, 7.583], [-8.346, -1.643, 9.574], [-8.346, -5.71, 9.574], [-2.782, -1.643, 9.574], [-9.738, -3.676, 9.574], [-4.173, 0.391, 9.574], [-4.173, -3.676, 9.574], [-6.955, -3.676, 9.574], [-1.391, 0.391, 9.574], [-6.955, 0.391, 9.574], [-6.96, -1.657, 11.553], [-6.972, -5.686, 11.592], [-1.38, -1.656, 11.561], [-4.178, -5.708, 11.562], [-4.155, 2.419, 11.605], [-4.156, -1.646, 11.58], [-5.564, -3.674, 11.595], [-5.574, -7.738, 11.58], [-5.536, 0.381, 11.587], [-9.766, -3.668, 13.528], [-4.172, 0.362, 13.562], [-4.168, -3.652, 13.539], [-6.964, -3.624, 13.542], [-1.434, 0.411, 13.488], [-6.942, 0.297, 13.506], [-8.398, -1.642, 13.677], [-8.328, -5.662, 13.815], [-2.723, -1.701, 13.658], [-8.077, 0.468, 15.937], [-11.107, 3.82, 15.903], [-8.538, 3.042, 15.855], [-10.087, -1.471, 15.478], [-7.541, -2.147, 15.828], [-10.606, 1.21, 15.921], [-12.058, -3.283, 16.04], [-9.579, -4.038, 16.102], [-12.604, -0.733, 15.897], [-11.555, -5.765, 14.968], [-14.651, -2.502, 15.905], [-9.117, 1.598, 18.222], [-6.588, 0.871, 18.178], [-9.626, 4.176, 18.216], [-11.123, -0.261, 18.168], [-8.616, -1.001, 18.164], [-11.647, 2.343, 18.211], [-13.179, -2.096, 18.244], [-10.623, -2.815, 18.25], [-13.641, 0.496, 18.26], [-12.654, -4.704, 18.218], [-10.158, -5.448, 18.243], [-10.178, 2.767, 20.531], [-7.649, 2.028, 20.531], [-5.119, 1.288, 20.531], [-12.201, 0.918, 20.531], [-9.672, 0.179, 20.531], [-7.143, -0.56, 20.531], [-14.225, -0.93, 20.531], [-11.696, -1.67, 20.531], [-9.166, -2.409, 20.531], [-13.719, -3.518, 20.531], [-11.19, -4.258, 20.531], [-8.155, 0.549, 22.778], [-11.19, 3.876, 22.778], [-8.66, 3.137, 22.778], [-10.178, -1.3, 22.778], [-7.649, -2.039, 22.778], [-10.684, 1.288, 22.778], [-12.201, -3.148, 22.778], [-9.672, -3.888, 22.778], [-12.707, -0.56, 22.778], [-11.695, -5.737, 22.778], [-14.73, -2.409, 22.778]]}, "notes_on_the_results": {"warnings": ["The first layer has been pulled out of shape. For 1 of its 11 Pd, the nearest atom of the film's other layers is 3.57 Å away, against 2.70 Å as it was laid. Parting the film just behind that layer wasn't calculated."]}, "run_times": ["search of a film's placings with PET-MAD (89 atoms): 82 s on 16 vCPUs (AMD EPYC).", "r²SCAN+rVV10 relaxation of a slab, 5 runs (44 to 89 atoms): 44 to 498 s each on 16 vCPUs (AMD EPYC)."]}